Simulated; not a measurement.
{"formula": "HfSe3", "space_group": "P2_1/m", "property": "lattice thermal conductivity", "of": {"temperature_K": 600}, "method": {"name": "the phonons' Boltzmann equation with three-phonon, four-phonon and isotope scattering, and wave-like tunnelling between branches, on forces from r²SCAN+rVV10", "program": "The DFT code, phono3py 4.13 and FourPhonon 1.3, with our own scripts for the force constants", "known_error": "In our test of r²SCAN+rVV10 near 300 K on 14 crystals of layers or chains, and none of molecules, it was typically a factor of 1.4 from the measured value, and mostly too high."}, "notes": ["The conductivity is a mean over directions, for the perfect lattice as it is at 0 K, whether or not that survives to this temperature.", "The force constants were fitted to the forces in 178 randomly displaced supercells, with Born charges found by perturbation theory with r²SCAN.", "Across weak bonds the value is the least sure: in three layered crystals, other random supercells moved it by 11 to 24%, and the ratio of the best direction to the worst by up to 37%.", "The strongest bonds set the cubic forces' share, which says little of a loosely held atom.", "The carriers' medians are weighted by the heat that each mode carries, and that of the free path needn't be the product of the other two. These medians follow whichever modes still carry the heat, so more scattering can raise them.", "The carriers' speed along a direction is only its part that way, and the figures that name no direction are of the mean.", "Branches are counted from the lowest at each wavevector.", "The phonons' mesh has 1,309 wavevectors, and a listed mode's share of the heat is that of all its equivalent wavevectors together. The modes nearest Γ also stand for the longer waves that the mesh misses, so their shares, and those of the lowest frequencies, depend on the mesh. The four-phonon rates are sampled at random, so the lifetime and share of a mode that is scattered mostly that way can be far off.", "Tunnelling between branches is in the conductivity, and is left out of the shares of the heat and of the medians. Tunnelling isn't calculated again for any figure in grains, with one isotope or without four-phonon scattering.", "The grains' walls are taken to scatter every phonon.", "Wavevectors q are in the reciprocal axes of the conventional cell.", "The values leave out spin–orbit coupling.", "The remaining notes are on the crystal's structure and ground state.", "With spin–orbit coupling a gap in r²SCAN+rVV10 is usually too narrow, so it needn't be nearer the real one than the gap without."], "caution": "Some of these results are doubtful; see the notes after them.", "values": {"conductivity_W_per_m_K": 2.1, "conductivity_by_axis_W_per_m_K": {"a": 2.0, "b": 3.8, "c": 0.48}, "principal_conductivities_W_per_m_K": [0.46, 2.0, 3.8], "isotopically_pure_conductivity_W_per_m_K": 2.1, "conductivity_in_100_nm_grains_W_per_m_K": 1.6, "lattice_thermal_diffusivity_mm2_per_s": 1.2, "isochoric_heat_capacity_MJ_per_m3_K": 1.73, "heat_carriers": {"median_free_path_nm": 18, "median_speed_km_per_s": 1.9, "median_lifetime_ps": 8.2, "percent_of_heat_capacity_that_carries_half_the_heat": 1.5}, "heat_carriers_along_the_best_direction": {"median_speed_km_per_s": 1.9, "median_lifetime_ps": 7.7, "percent_of_heat_capacity_that_carries_half_the_heat": 1.0}, "heat_carriers_along_the_worst_direction": {"median_speed_km_per_s": 1.3, "median_lifetime_ps": 31, "percent_of_heat_capacity_that_carries_half_the_heat": 0.08}, "frequency_below_which_heat_is_carried_cm-1": {"50%": 40, "90%": 97}, "percent_of_heat_by_frequency_cm-1": {"0 to 20": 14, "20 to 40": 36, "40 to 60": 22, "60 to 80": 13, "80 to 100": 6, "100 to 120": 3, "120 to 140": 2, "over 140": 4}, "percent_of_heat_by_branch": {"1": 24, "2": 26, "3": 28, "4": 3, "5": 1, "6": 3, "7 to 24": 15}, "modes_that_carry_the_most_heat": [{"branch": 3, "at": "q = (0, 1/17, 0)", "equivalent_wavevectors": 2, "frequency_cm-1": 23, "speed_km_per_s": 4.3, "lifetime_ps": 47, "percent_of_heat": 2.8}, {"branch": 3, "at": "q = (0, 1/17, 1/7)", "equivalent_wavevectors": 4, "frequency_cm-1": 25, "speed_km_per_s": 4.0, "lifetime_ps": 31, "percent_of_heat": 2.7}, {"branch": 3, "at": "q = (1/11, 1/17, 0)", "equivalent_wavevectors": 4, "frequency_cm-1": 28, "speed_km_per_s": 3.7, "lifetime_ps": 31, "percent_of_heat": 2.4}, {"branch": 2, "at": "q = (1/11, 0, 0)", "equivalent_wavevectors": 2, "frequency_cm-1": 11, "speed_km_per_s": 1.9, "lifetime_ps": 150, "percent_of_heat": 1.9}, {"branch": 2, "at": "q = (0, 1/17, 0)", "equivalent_wavevectors": 2, "frequency_cm-1": 10, "speed_km_per_s": 1.9, "lifetime_ps": 160, "percent_of_heat": 1.9}, {"branch": 3, "at": "q = (1/11, 1/17, −1/7)", "equivalent_wavevectors": 4, "frequency_cm-1": 29, "speed_km_per_s": 3.6, "lifetime_ps": 26, "percent_of_heat": 1.8}, {"branch": 3, "at": "q = (1/11, 1/17, 1/7)", "equivalent_wavevectors": 4, "frequency_cm-1": 30, "speed_km_per_s": 3.5, "lifetime_ps": 24, "percent_of_heat": 1.4}, {"branch": 1, "at": "q = (0, 1/17, 1/7)", "equivalent_wavevectors": 4, "frequency_cm-1": 11, "speed_km_per_s": 1.7, "lifetime_ps": 82, "percent_of_heat": 1.4}], "heat_capacity_weighted_anharmonic_linewidth_percent_of_frequency": 5.0, "cubic_forces_at_classical_thermal_displacements_percent_of_harmonic": 25, "four_phonon_percent_of_heat_carrying_phonons_scattering": 18, "tunnelling_percent_of_conductivity": 6}, "structure": {"cell": {"a": 5.404, "b": 3.726, "c": 9.464, "beta": 97.66}, "sites": [["Hf", "2e", 0.214, 0.25, 0.3435], ["Se", "2e", 0.047, 0.25, 0.8259], ["Se", "2e", 0.6117, 0.25, 0.8307], ["Se", "2e", 0.7372, 0.25, 0.4469]], "relaxed_in": "r²SCAN+rVV10", "starting_structure": "a calculated one from the Materials Project"}, "ground_state": {"method": "r²SCAN+rVV10", "program": "dft", "energy_above_hull_meV_per_atom": 0, "magnetic_order": "none"}, "notes_on_the_results": {"notes": ["The direction of the lowest principal value lies 1° from the normal to a and b.", "The conductivity would be 30% higher without four-phonon scattering, and 3% lower in the relaxation-time approximation.", "Our own correction for the longest sound waves, which phono3py's mesh samples poorly, gives 9% of the conductivity.", "At 600 K its phonons are strongly damped. Heat then also shifts their frequencies, which is left out, and can change the value by a third or more.", "A separate calculation of its harmonic spectrum, by frozen waves, found no imaginary mode at its own wavevectors.", "The remaining notes are on the crystal's structure and ground state.", "At its size, the gap in r²SCAN+rVV10 is typically 20 to 40% too narrow, by our tests, and can be under half the real one."]}, "run_times": {"this_property": ["Drawing of randomly displaced supercells: 2 s on 4 vCPUs (AMD EPYC).", "r²SCAN+rVV10 single point, 138 runs: from 9 s (32 atoms, 2×2×2 k-mesh) to 29 s (40 atoms, 12 k-points) on 16 vCPUs (AMD EPYC), summing to 37 min.", "r²SCAN+rVV10 single point, 44 runs (24 atoms): from 19 s to 37 s (both of those: 12 k-points) on 4 vCPUs (AMD EPYC), summing to 20 min.", "r²SCAN DFPT permittivity and Born charges with their ground state (8 atoms, 126 k-points, 840-point k-mesh for the density and further k-points of its own for the field's response): 10 min on 16 vCPUs (Intel Xeon).", "phono3py and FourPhonon, phonon Boltzmann transport with three-phonon scattering and randomly sampled four-phonon processes, after a fit of force constants to given forces (8 atoms, 1,309 three-phonon q-points): 5.0 min on 16 vCPUs (AMD EPYC).", "Together these used 15 vCPU-hours."]}}